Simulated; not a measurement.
{"formula": "Sr5Pb3F", "space_group": "I4/mcm", "property": "magnetic ground state among collinear orders", "method": {"name": "r²SCAN", "program": "dft", "known_error": "On metals with no moment on V to Ni or in an f shell in our tests, it told rightly whether a magnet has a net moment or is an antiferromagnet in 4 of 7, gave moments to 7 of 18 that have no magnetic order, and made weak magnets' moments several times too large. Its competing phases and elements may have used one too. Put on one zero, their energies agreed within 0.13 meV per atom in nine of ten, but about one magnetic run in fifty ended in another state."}, "notes": ["The moments are spins alone, and a site's is that within a sphere whose radius is about 0.4 of its atom's shortest bond.", "A label such as Sr1 counts that element's sites, in the structure's order.", "The values with spin–orbit coupling rest on a further run, with no atom moved and the spins started along c. All the others leave it out."], "caution": "Some of these results are doubtful; see the notes after them.", "values": {"magnetic_order": "ferromagnetic", "kind_of_order_is_decided_in_this_method": false, "net_moment_μB_per_formula_unit": 0.87, "magnetisation_T": 0.033, "site_moments_μB": {"Sr1": 0.07, "Pb1": 0.09, "Pb2": 0.09}, "spin_polarisation_at_fermi_level_percent": -47, "with_spin_orbit": {"net_spin_moment_μB_per_formula_unit": 0.31}, "without_it_on_the_same_k_points": {"net_spin_moment_μB_per_formula_unit": 0.87}, "list_of_orders": [{"order": "parallel spins", "energy_meV_per_magnetic_atom": 0}, {"order": "no moments", "energy_meV_per_magnetic_atom": 9.0}]}, "structure": {"cell": {"a": 8.686, "c": 16.122}, "sites": [["Sr", "4c", 0, 0, 0], ["Sr", "16l", 0.1594, 0.6594, 0.1524], ["Pb", "4a", 0, 0, 0.25], ["Pb", "8h", 0.374, 0.874, 0], ["F", "4b", 0, 0.5, 0.25]], "relaxed_in": "r²SCAN", "starting_structure": "a calculated one from the Materials Project"}, "ground_state": {"method": "r²SCAN", "program": "dft", "energy_above_hull_meV_per_atom": 0}, "notes_on_the_results": {"notes": ["By their coarse meshes of k-points, the list's energies can be several meV off.", "The polarisation is averaged over about 0.1 eV, and is negative since it favours the minority spin.", "The magnetic order is undecided, since a rougher run with opposed spins, which are slight within the atomic spheres, ended near or below parallel spins and wasn't followed up. The values are for the lowest of the other states. DFT often gives a metal weak moments that the real one lacks, so this one's may not be real.", "No state is clearly lower than this one, of those found from seven collinear starts. The list's distances and energies, per magnetic atom, are from rougher runs with fewer k-points, on the structure relaxed from parallel spins. With the two compared states relaxed and with the full k-points, the best other state lies 7.0 meV per magnetic atom higher. One rougher run, whose opposed spins are slight within the atomic spheres, ended 3.1 meV per magnetic atom above parallel spins, and isn't counted among the other states. So their lead may be smaller. The atoms that count as magnetic here are 1/5 of the Sr and all of the Pb.", "It isn't a half-metal: the majority spin has a gap of 0.88 eV, but the Fermi level lies 0.11 eV below it.", "Spin–orbit coupling takes the ground state's density of states at the Fermi level from 0.45 to 0.60 per eV per atom. So large a change may come from a sharp peak, and is then unreliable. The coupling's change in the states at the Fermi level is only rough, above all near a band's edge, since its tetrahedra aren't corrected for the bands' curvature.", "A first run with spin–orbit coupling lost most or all of the spin moments, or their order. So the values with the coupling are from a repeat by direct minimisation, which ended with a slightly lower free energy. The two states lie too close for this k-mesh and smearing to rank, so the coupling may yet remove the moments. The first runs, with the coupling and without it, were on the DFT code, and the repeats on 0.2.0."]}}